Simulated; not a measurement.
{"formula": "Ru2AlAs", "space_group": "P4/mmm", "property": "optical response and colour of a metal", "method": {"name": "r²SCAN", "program": "dft", "known_error": "In our tests on 21 metals, its reflectance near 633 nm missed the measured one by 4 percentage points in the median, but by 19 to 28 in copper, TiN and AuAl₂, and in an earlier test by 38 in VN."}, "notes": ["The spectrum is that of independent particles, without local fields or spin–orbit coupling. The free electrons' damping isn't calculated, but taken as 0.1 eV. The transitions between bands are smeared by 0.1 eV, and their lifetimes, which would smooth peaks and dips, are left out.", "A reflectance is a flat surface's at normal incidence, and the colour is that of its mirror reflection in daylight. They and ε are means over polarisations. The film is free-standing and has that mean ε, and the sunlight is AM1.5G. The sphere is far smaller than the wavelength, and a value for a range is a mean over photon energy.", "The lowest plasmon is taken as the first energy at which ε₁ rises through zero with an ε₂ under 2, or under 5 if that zero is sharp. The strongest peak of energy loss can lie far higher. Over 8 eV ε₁ often grazes zero, so the plasmon can be many eV wide, and another zero could have counted. Its energy hasn't been tested against measurement."], "structure": {"cell": {"a": 4.223, "c": 3.023}, "sites": [["Ru", "2e", 0, 0.5, 0.5], ["Al", "1a", 0, 0, 0], ["As", "1c", 0.5, 0.5, 0]], "relaxed_in": "r²SCAN", "starting_structure": "a calculated one from the Alexandria database"}, "values": {"unscreened_plasma_energy_of_free_electrons_eV": 5.66, "least_unscreened_plasma_energy_over_polarisations_eV": 5.56, "polarisation_of_plasmon_and_onset": "none, as they are those of the mean ε", "lowest_plasmon_eV": 23.02, "interband_onset_eV": null, "reflectance_percent": {"450 nm": 58, "550 nm": 51, "633 nm": 49, "650 nm": 49}, "permittivity_at_633_nm": {"ε1": 8.7, "ε2": 20}, "interband_ε2": {"0.5 eV": 27, "0.75 eV": 12, "1 eV": 8.6, "1.25 eV": 11, "1.5 eV": 15, "2 eV": 20, "3 eV": 15, "5 eV": 9.3}, "colour_CIELAB": {"L*": 77, "a*": 0, "b*": -5, "C*": 5}, "sunlight_absorbed_by_an_opaque_piece_percent": 45, "daylight_through_a_10_nm_film_percent": 20, "width_of_hyperbolic_range_eV": 0.0, "absorption_of_a_small_sphere_in_water_um2_per_um3": {"400 to 700 nm": 12, "700 to 1350 nm": 7.2}, "mean_interband_ε2_from_800_to_2500_nm": 13}, "ground_state": {"method": "r²SCAN", "program": "dft", "energy_above_hull_meV_per_atom": 123, "magnetic_order": "none"}, "notes_on_the_results": {"notes": ["The free electrons' plasma energy is 5.66 eV (5.6 across c and 5.8 along c). The mean ε₁ first rises through zero at 1.21 eV, but with an ε₂ of 12 that is too damped to count as a plasmon. The lowest zero that is sharp, or has little loss, is the plasmon at 23.02 eV.", "Up to 8 eV, the mean ε₂ of the transitions between bands has local peaks of 25 at 2.6 eV and 11 at 7.2 eV. It is already over 1 at 0.3 eV, the lowest energy that is looked at, so no onset is given. A clear window, in which it stays under 1 just above the plasmon, is looked for only where the plasmon lies under 5 eV.", "At 633 nm, depending on the polarisation, it reflects 46% across c and 55% along c, a contrast of 10 points by the unrounded values.", "Between 0.5 and 5 eV, a small sphere of it in water absorbs with its most prominent peak at 1.16 eV, where its cross-section for each volume is 11 μm² per μm³ and ε is −3.4 + 11i for the polarisation that absorbs most. By 5 eV that cross-section has risen further, to 46. The sphere's plasmon needs ε₁ near −3.5 and a small ε₂.", "From 6.86 eV to 7.30 eV, ε₁ is negative for one polarisation and positive for another, and that is the widest of several such stretches. But to count as hyperbolic it has to be larger in size than ε₂ in both, and no such range is 0.05 eV wide. Within that stretch it comes nearest at 7.23 eV, where ε is 1.1 + 11i across c and −0.80 + 8.7i along c."]}, "run_times": {"this_property": ["r²SCAN single point with independent-particle optics (4 atoms, 1,000 k-points, 54 bands, k·p interpolation between the k-points): 28 s on 4 vCPUs (AMD EPYC)."]}}